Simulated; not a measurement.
{"fragment": "CO", "formula": "CO", "face": "CoSi(100)", "about": "Part of a network of reactions for the thermal atomic layer deposition of CoSi on itself. The slab was cut from the crystal at rev-vdW-DF2's lattice (a = 4.419 Å), and is 7.5 Å thick, with its lowest 50% of atoms held and Co and Si outermost. In rev-vdW-DF2 it had the lowest surface energy, by only 1 to 3%, of 29 endings of 6 low-index faces that aren't polar, each in its smallest cell, at chemical potentials midway between those of the film's equilibria with its two neighbouring solids. In rev-vdW-DF2's tests of this slab with Cl, CO and an adatom, a finer k-mesh than the energies' moved an energy of adsorption by up to 0.008 eV (0.5%), a wider cell (where the site was the same) by 0.005 eV (0.3%), and more held layers by 0.01 eV (0.7%), where the percentages are of those energies' mean size. The clean slab has no moment in rev-vdW-DF2, but r²SCAN+rVV10 has a magnetic state that is 20 meV an atom lower, which isn't used.", "method": "Plane-wave PAW DFT. rev-vdW-DF2 made the structures and vibrations, from starts that learned potentials proposed, and r²SCAN+rVV10, optB88-vdW and RPBE are single points on those structures. optB88-vdW is close kin to rev-vdW-DF2, so their agreement shows little, and RPBE has no dispersion, so it binds large fragments too weakly. A star marks what is adsorbed. Each fragment is alone in its cell on a clean face, where a film that grows is crowded and rough. Energies are electronic, with no zero-point energy unless they say so. The slab is Co48Si48, with its lowest 48 atoms held, in a cell of 1.17 nm² by 22.5 Å, with a dipole correction. Its k-mesh is 2×2 shifted for structures and 3×3 for energies, which are extrapolated from a Gaussian smearing of 0.2 eV. Each energy had a search for lower electronic states. rev-vdW-DF2's also tested for a magnet, and the other methods have spin only where it found one. Free molecules and solids were relaxed in rev-vdW-DF2 too, in cells and meshes of their own, and each method has one cutoff for them and the slab. Atoms count as bonded within 1.22 times the sum of their covalent radii plus 0.1 Å, and hollows of different stacking aren't told apart. Wavenumbers are with the slab held still, so by the reduced mass the stretch of a bond to one of its atoms is too low, by up to about half where that atom is much the lighter.", "search": "The learned potential PET-MAD relaxed 40 starts, which were made by docking it at random sites. It then tried 16 changes to the lowest. Another learned potential relaxed 48 more starts. DFT relaxed 3 of the proposed structures.", "known_errors": ["Against 9 binding energies of H, O and small molecules on Ru, Rh and Ir, derived from measurements, the mean absolute error was 0.33 eV (29% of the mean size) in rev-vdW-DF2, 0.49 (43%) in r²SCAN+rVV10, 0.33 (29%) in optB88-vdW and 0.29 (25%) in RPBE. In rev-vdW-DF2, all of them were too strong. RPBE's error is mostly that of NH₃ and two alkanes, which it binds too weakly or not at all. In rev-vdW-DF2, 7 differences between them of over 0.2 eV (0.61 on average) were 25% off, and 100% had the right sign. So rev-vdW-DF2 missed our pass mark (0.2 eV and 25%, with differences under 50% off and 85% right in sign). Trends between faces are barely tested. No measured case had a halogen, a precursor or a large ligand, or was on Mo or a compound.", "A random 75 early fragments were searched again, about three times as hard and from another seed. In rev-vdW-DF2 that found a state over 0.1 eV lower (3% of a mean formation energy) in 6 of them, by at most 0.8 eV. The larger ones among them had had about 50 to 65 starts on PET-MAD, where later ones have 112."], "adsorption_energy_eV": {"reaction": "CO(g) → CO*", "rev-vdW-DF2": -2.08, "r²SCAN+rVV10": -2.26, "optB88-vdW": -2.04, "RPBE": -1.72, "range": "0.54 eV, 27% of their mean size (0.22 eV without RPBE)", "signs": "agree"}, "formation_energy_eV": {"reaction": "CH4(g) + H2O(g) → CO* + 3 H2(g)", "rev-vdW-DF2": 0.67, "r²SCAN+rVV10": 0.81, "optB88-vdW": 0.59, "RPBE": 1.0, "range": "0.41 eV, 53% of their mean size (0.22 eV without RPBE)", "signs": "agree"}, "desorption": {"about": "Whole, by detailed balance with an ideal gas, assuming that every collision sticks with no barrier, on 15 sites a nm². It may react sooner. The adsorbate's atoms vibrate harmonically on a rigid slab, with imaginary modes and those under 50 cm⁻¹ raised to that, which understates the entropy of what is loosely bound.", "°C": [200, 300, 400], "rev-vdW-DF2_zero_point_change_on_adsorbing_eV": 0.08, "free_energy_of_adsorption_at_10_Pa_eV": {"rev-vdW-DF2": [-0.92, -0.69, -0.46], "r²SCAN+rVV10": [-1.1, -0.87, -0.64], "optB88-vdW": [-0.88, -0.65, -0.42], "RPBE": [-0.55, -0.32, -0.1]}, "log10_rate_constant_per_s": {"rev-vdW-DF2": [-5.6, -1.9, 0.6], "r²SCAN+rVV10": [-7.5, -3.5, -0.7], "optB88-vdW": [-5.2, -1.6, 0.9], "RPBE": [-1.7, 1.3, 3.4], "range": [5.8, 4.8, 4.1], "range_without_RPBE": [2.3, 1.9, 1.6]}}, "in_rev-vdW-DF2": {"bonded": "C to 1 Co", "bonds_to_the_slab_Å": {"C1–Co(s)": [1.75]}, "own_bonds_Å": {"C1–O2": 1.16}, "bader_charge_e": -0.24, "bader_charges_e": {"C1": 0.88, "O2": -1.11}, "work_function_eV": {"clean": 4.79, "with_it": 5.02}, "d_band_centre_of_the_bonded_atoms_when_clean_eV": -1.05, "largest_move_of_a_slab_atom_Å": 0.16, "wavenumbers_cm-1": "55 63 427 440 448 1983", "structure_Å": "C1 0.00 0.00 1.82; O2 0.05 0.08 2.97; Co(s) -0.06 -0.10 0.07"}, "run_times": ["a search for a fragment's poses with the learned potential PET-MAD (98 atoms): 271 s on 16 vCPUs (AMD EPYC).", "relaxations with a learned potential, and not DFT (98 atoms): 9 s on one shared H100.", "rev-vdW-DF2 relaxation of a slab, 4 runs (96 to 98 atoms): 26 to 338 s each on 16 vCPUs (AMD EPYC).", "rev-vdW-DF2 single point on a slab, with a search for lower electronic states, 3 runs (96 to 98 atoms): 20 to 594 s each on 16 vCPUs (AMD EPYC).", "r²SCAN+rVV10 single point on a slab, with a search for lower electronic states, 2 runs (96 to 98 atoms): 140 to 192 s each on 16 vCPUs (AMD EPYC).", "optB88-vdW single point on a slab, with a search for lower electronic states, 2 runs (96 to 98 atoms): 38 to 74 s each on 16 vCPUs (AMD EPYC).", "RPBE single point on a slab, with a search for lower electronic states, 2 runs (96 to 98 atoms): 33 to 53 s each on 16 vCPUs (AMD EPYC).", "rev-vdW-DF2 force constants of an adsorbate by finite differences in the DFT code (98 atoms): 259 s on 16 vCPUs (AMD EPYC)."]}